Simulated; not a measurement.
{"formula": "Ca2Ni4Ge3P", "space_group": "P4mm", "property": "relaxed structure and formation energy", "method": {"name": "r²SCAN", "program": "dft", "known_error": "On alloys and other crystals with few anions or none in our tests, it missed measured formation enthalpies by 0.05 eV per atom and volumes by 1.5% on average. Its competing phases and elements may have used one too. Put on one zero, their energies agreed within 0.13 meV per atom in nine of ten, but about one magnetic run in fifty ended in another state."}, "notes": ["A learned potential took the relaxation's first steps, and DFT finished it. No distortion of lower symmetry was looked for, except any that an order of spins or orbitals brings, so the crystal may be unstable against one.", "The hull is built from a list of measured and predicted phases of these elements, in the same method. Most of those were relaxed by a learned potential and then loosely by DFT, which in a few left the potential's cell as it was.", "In our tests the cohesive energies of 22 transition metals missed by 0.4 eV per atom on average, and a compound carries its elements' errors in proportion.", "The states at the Fermi level are averaged over about 0.1 eV.", "A label such as Ca1 counts that element's sites, in the structure's order.", "Our list of phases has no other structure of this formula, so none was compared."], "structure": {"cell": {"a": 4.003, "c": 9.852}, "sites": [["Ca", "1a", 0, 0, 0], ["Ca", "1b", 0.5, 0.5, 0.4926], ["Ni", "2c", 0.5, 0, 0.2351], ["Ni", "2c", 0.5, 0, 0.7493], ["Ge", "1a", 0, 0, 0.3615], ["Ge", "1a", 0, 0, 0.6268], ["Ge", "1b", 0.5, 0.5, 0.8716], ["P", "1b", 0.5, 0.5, 0.1295]], "relaxed_in": "r²SCAN", "before_relaxation": {"source": "a calculated one, made by putting other elements into a structure from the Materials Project or the Crystallography Open Database and relaxing it with the learned potential PET-OMat", "space_group": "P4mm", "cell": {"a": 4.029, "c": 9.93}, "sites": [["Ca", "1a", 0, 0, 0], ["Ca", "1b", 0.5, 0.5, 0.4944], ["Ni", "2c", 0.5, 0, 0.2343], ["Ni", "2c", 0.5, 0, 0.7511], ["Ge", "1a", 0, 0, 0.363], ["Ge", "1a", 0, 0, 0.6262], ["Ge", "1b", 0.5, 0.5, 0.8748], ["P", "1b", 0.5, 0.5, 0.1293]]}}, "values": {"formation_energy_eV_per_atom": -0.653, "energy_above_hull_meV_per_atom": 1, "cohesive_energy_eV_per_atom": 4.43, "band_gap_eV": 0.0, "states_at_fermi_level_per_eV_per_atom": 0.57, "unenhanced_sommerfeld_coefficient_mJ_per_K2_per_mol_of_atoms": 1.35, "density_g_per_cm3": 5.93, "volume_Å3_per_atom": 15.79, "magnetic_order": "none", "dimensions_of_bonding": 3, "is_polar": true, "nearest_neighbours_Å": {"Ni–P": 2.26, "Ni–Ge": 2.34, "Ca–Ni": 3.06, "Ca–Ge": 3.1}, "neighbours": {"Ca1": "8 Ni (4 at 3.06 and 4 at 3.18 Å), 4 Ge at 3.10 Å and 4 P at 3.10 Å [1 more Ge at 3.56 Å]", "Ca2": "8 Ge (4 at 3.11 and 4 at 3.12 Å) and 8 Ni (4 at 3.22 and 4 at 3.23 Å) [1 more Ge at 3.73 Å]", "Ni1": "2 P at 2.26 Å, 2 Ge at 2.36 Å, 4 Ni at 2.83 Å and 4 Ca (2 at 3.06 and 2 at 3.23 Å)", "Ni2": "4 Ge at 2.34 Å, 4 Ni at 2.83 Å and 4 Ca (2 at 3.18 and 2 at 3.22 Å)", "Ge1 and Ge2": "4 Ni at 2.34 to 2.36 Å, 1 Ge at 2.61 Å and 4 Ca at 3.11 to 3.12 Å [more Ca from 3.56 Å]", "Ge3": "4 Ni at 2.34 Å, 1 P at 2.54 Å and 4 Ca at 3.10 Å", "P": "4 Ni at 2.26 Å, 1 Ge at 2.54 Å and 4 Ca at 3.10 Å"}, "lowest_mixture_of_other_formulas": [{"formula": "CaNi2Ge2", "space_group": "I4/mmm", "share_of_atoms": 0.5, "formation_energy_eV_per_atom": -0.557, "structure_is_from": "the Materials Project"}, {"formula": "CaNi2GeP", "space_group": "I4mm", "share_of_atoms": 0.5, "formation_energy_eV_per_atom": -0.751, "structure_is_from": "OQMD"}], "energy_above_that_mixture_meV_per_atom": 1}, "notes_on_the_results": {"notes": ["Through its 4 P, Ca1 shares edges with 4 Ca, and corners with 4 Ca (Ca–P–Ca 131°). That count leaves out Ni and Ge.", "The formation energy is relative to fcc Ca, ferromagnetic fcc Ni, diamond Ge and black P (measured enthalpies usually start from red P or else from white P, which lies higher).", "No lower state came from starting with parallel or opposed spins."]}, "run_times": {"relaxation_and_ground_state": ["The learned potential PET-OMat, first guess at the structure, which DFT may not use (10 atoms): 6 s on 4 vCPUs (Intel Xeon).", "r²SCAN single point, 11 runs (10 atoms): from 13 s (196 k-points, light settings) to 38 s (196 k-points, spin-polarised, light settings) on 4 vCPUs (AMD EPYC), summing to 5.2 min.", "r²SCAN relaxation, 2 runs (10 atoms, 5 steps): 12 s (256 k-points) and 17 s (576 k-points) on 16 vCPUs (AMD EPYC).", "r²SCAN single point with band energies (10 atoms, 294 k-points, bands at 148 k-points): 20 s on 16 vCPUs (AMD EPYC).", "Together these used 34 vCPU-minutes."]}}